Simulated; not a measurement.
{"formula": "CsOsC3O3Cl3", "space_group": "P2_1/c", "property": "band gap", "method": {"name": "HSE06, without phonons or spin–orbit coupling, but for the values that name the coupling", "program": "dft", "known_error": "In our tests on 13 compounds of Ru, Rh or Os without moments, to which it gave under 2.3 eV, HSE06's gap was always wider than the measured one, by 0.35 eV on average."}, "notes": ["If this gap lies between the filled and the empty d levels of Os, excitations within that shell can absorb light far below it.", "HSE06's band edges were sought on its k-mesh, at points where the ground state's bands lie at or near their edges, and where its own levels pointed to a narrower gap. So a place that symmetry doesn't fix is usually taken from those bands, and is only rough.", "The change that spin–orbit coupling makes to the gap is from HSE06 made self-consistent with it.", "HSE06's band edges weren't searched for again with the coupling, so its gap with that may really be narrower.", "Coordinates of k are in the reciprocal axes of the conventional cell."], "caution": "The crystal's structure or ground state is in some doubt; see the notes after the results.", "structure": {"cell": {"a": 9.991, "b": 9.398, "c": 11.147, "beta": 90.22}, "sites": [["Cs", "4e", 0.1215, 0.2495, 0.043], ["Os", "4e", 0.2943, 0.6193, 0.7885], ["C", "4e", 0.2739, 0.6813, 0.2909], ["C", "4e", 0.3696, 0.622, 0.6339], ["C", "4e", 0.4635, 0.6275, 0.8632], ["O", "4e", 0.2625, 0.5604, 0.2954], ["O", "4e", 0.4166, 0.6208, 0.5406], ["O", "4e", 0.4351, 0.1276, 0.5894], ["Cl", "4e", 0.0694, 0.5873, 0.7046], ["Cl", "4e", 0.1932, 0.6066, 0.9872], ["Cl", "4e", 0.3154, 0.1404, 0.2917]], "relaxed_in": "r²SCAN", "starting_structure": "a measured one from the Crystallography Open Database"}, "values": {"band_gap_eV": 5.08, "gap_type": "direct", "valence_top_at": "near k = (0.39, 0, 0.45)", "conduction_bottom_at": "near k = (0.39, 0, 0.45)", "least_direct_gap_eV": 5.08, "band_gap_with_spin_orbit_eV": 4.89, "gap_type_with_spin_orbit": "indirect, but nearly direct", "least_direct_gap_with_spin_orbit_eV": 4.91}, "ground_state": {"method": "r²SCAN", "program": "dft", "energy_above_hull_meV_per_atom": 6, "band_gap_eV": 4.16, "band_gap_with_spin_orbit_eV": 4.0, "magnetic_order": "none"}, "notes_on_the_results": {"notes": ["The remaining notes are on the crystal's structure and ground state.", "The ground state's band edges weren't searched for again with spin–orbit coupling, so its gap with that may be too wide."]}, "run_times": {"this_property": ["HSE06 single point with band energies, 2 runs (44 atoms, 4 k-points): 32 s (bands at 3 k-points) and 35 s (bands at 6 k-points) on 32 vCPUs (AMD EPYC).", "HSE06+SOC single point with band energies (44 atoms, 4 k-points, bands at 3 k-points): 2.3 min on 32 vCPUs (AMD EPYC).", "Together these used 1.8 vCPU-hours."]}}